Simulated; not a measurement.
{"formula": "Sr2Au4Al3Ge", "space_group": "P-4m2", "property": "relaxed structure and formation energy", "method": {"name": "r²SCAN", "program": "our DFT code", "known_error": "On alloys and other crystals with few anions or none in our tests, it missed measured formation enthalpies by 0.05 eV per atom and volumes by 1.5% on average. Its competing phases and elements may have used any of our builds. Put on one zero, their energies agreed within 0.13 meV per atom in nine of ten, but about one magnetic run in fifty ended in another state."}, "notes": ["A learned potential took the relaxation's first steps, and DFT finished it. No distortion of lower symmetry was looked for, except any that an order of spins or orbitals brings, so the crystal may be unstable against one.", "The values with spin–orbit coupling rest on a further run, with no atom moved. All the others leave it out. In our tests on six compounds, our DFT code and VASP differed by 0.01 eV per atom on average in the coupling's effect on the formation energy.", "The hull is built from a list of measured and predicted phases of these elements, in the same method. Most of those were relaxed by a learned potential and then loosely by DFT, which in a few left the potential's cell as it was.", "In our tests the cohesive energies of 22 transition metals missed by 0.4 eV per atom on average, and a compound carries its elements' errors in proportion.", "The states at the Fermi level are averaged over about 0.1 eV.", "A label such as Au1 counts that element's sites, in the structure's order.", "The formation energy is relative to fcc Sr (ferromagnetic in r²SCAN, unlike the real metal; the moments lower that metal by about 8 meV per Sr atom), fcc Au, fcc Al and diamond Ge.", "Our list of phases has no other structure of this formula, so none was compared."], "values": {"formation_energy_eV_per_atom": -0.639, "energy_above_hull_meV_per_atom": 55, "cohesive_energy_eV_per_atom": 3.83, "band_gap_eV": 0.0, "states_at_fermi_level_per_eV_per_atom": 0.36, "unenhanced_sommerfeld_coefficient_mJ_per_K2_per_mol_of_atoms": 0.85, "density_g_per_cm3": 8.72, "volume_Å3_per_atom": 21.27, "magnetic_order": "none", "formation_energy_with_spin_orbit_eV_per_atom": -0.665, "band_gap_with_spin_orbit_eV": 0.0, "states_at_fermi_level_with_spin_orbit_per_eV_per_atom": 0.37, "dimensions_of_bonding": 3, "is_polar": false, "nearest_neighbours_Å": {"Au–Al": 2.57, "Au–Ge": 2.65, "Sr–Au": 3.4}, "neighbours": {"Sr": "8 Au (4 at 3.40 and 4 at 3.48 Å), 6 Al (2 at 3.45 and 4 at 3.46 Å) and 2 Ge at 3.45 Å", "Au1 and Au2": "4 Al at 2.59 Å, 4 Au at 3.18 Å and 4 Sr at 3.48 Å [distorted cuboctahedron]", "Au3": "3 Al (1 at 2.57 and 2 at 2.65 Å), 2 Ge at 2.65 Å and 4 Sr at 3.40 Å", "Al1": "4 Au at 2.65 Å, 4 Ge at 3.18 Å and 4 Sr at 3.45 Å [distorted cuboctahedron]", "Al2": "5 Au (1 at 2.57 and 4 at 2.59 Å) and 4 Sr at 3.46 Å", "Ge": "4 Au at 2.65 Å, 4 Al at 3.18 Å and 4 Sr at 3.45 Å [distorted cuboctahedron]"}, "lowest_mixture_of_other_formulas": [{"formula": "SrAu3Al2", "space_group": "Pnma", "share_of_atoms": 0.6, "formation_energy_eV_per_atom": -0.698, "structure_is_from": "the Materials Project"}, {"formula": "Sr2AuGe3", "space_group": "Fmmm", "share_of_atoms": 0.15, "formation_energy_eV_per_atom": -0.722, "structure_is_from": "OQMD"}, {"formula": "SrAuAl2Ge", "space_group": "I4mm", "share_of_atoms": 0.125, "formation_energy_eV_per_atom": -0.633, "structure_is_from": "our own calculations"}, {"formula": "SrAu2Al2", "space_group": "I4/mmm", "share_of_atoms": 0.125, "formation_energy_eV_per_atom": -0.701, "structure_is_from": "OQMD"}], "energy_above_that_mixture_meV_per_atom": 55}, "structure": {"cell": {"a": 4.491, "c": 10.548}, "sites": [["Sr", "2g", 0, 0.5, 0.2521], ["Au", "1a", 0, 0, 0], ["Au", "1b", 0.5, 0.5, 0], ["Au", "2g", 0, 0.5, 0.6335], ["Al", "1c", 0.5, 0.5, 0.5], ["Al", "2g", 0, 0.5, 0.8776], ["Ge", "1d", 0, 0, 0.5]], "relaxed_in": "r²SCAN", "before_relaxation": {"source": "a calculated one from the Alexandria database", "space_group": "P-4m2", "cell": {"a": 4.535, "c": 10.633}, "sites": [["Sr", "2g", 0, 0.5, 0.2514], ["Au", "1a", 0, 0, 0], ["Au", "1b", 0.5, 0.5, 0], ["Au", "2g", 0, 0.5, 0.6355], ["Al", "1c", 0.5, 0.5, 0.5], ["Al", "2g", 0, 0.5, 0.8784], ["Ge", "1d", 0, 0, 0.5]]}}, "notes_on_the_results": {"notes": ["No lower state came from starting with parallel spins."]}, "run_times": {"relaxation_and_ground_state": ["The learned potential PET-MAD, first guess at the structure, which DFT may not use (10 atoms): 11 s on 4 vCPUs (Intel Xeon).", "Our DFT code, r²SCAN single point, 5 runs (10 atoms): from 10 s (144 k-points, light settings) to 24 s (432 k-points) on 4 vCPUs (AMD EPYC), summing to 1.7 min.", "Our DFT code, r²SCAN relaxation, 2 runs (10 atoms, 5 steps): 11 s (192 k-points) and 13 s (432 k-points) on 16 vCPUs (AMD EPYC).", "Our DFT code, r²SCAN single point with band energies (10 atoms, 216 k-points, bands at 121 k-points): 14 s on 16 vCPUs (AMD EPYC).", "Our DFT code, r²SCAN single point with density of states (10 atoms, 147 k-points, 1,176-point k-mesh for the density of states): 11 s on 16 vCPUs (AMD EPYC).", "Our DFT code, r²SCAN+SOC single point with density of states (10 atoms, 147 k-points, 1,176-point k-mesh for the density of states): 43 s on 16 vCPUs (AMD EPYC).", "Together these used 32 vCPU-minutes."]}}